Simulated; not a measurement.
{"formula": "Tl3Sb2AsTe6", "space_group": "C2/m", "property": "refractive index and optical absorption", "method": {"name": "r²SCAN with spin–orbit coupling, by independent particles, with the shift that would give HSE06's gap without the coupling, and without excitons, local fields or phonons", "program": "dft"}, "notes": ["Optical spectrum by independent particles, in the DFT code with r²SCAN and spin–orbit coupling, on the structure that r²SCAN+rVV10 relaxed, without excitons, local fields or phonons. Each transition is smeared by 0.1 eV, which limits how well an onset is placed.", "The remaining notes are on the crystal's structure and ground state.", "The ground state's two gaps alone don't show whether spin–orbit coupling has inverted the bands.", "Without spin–orbit coupling, a narrow gap in r²SCAN+rVV10 of a compound of Sb, Te, Hg or Tl can be too wide as well as too narrow.", "With spin–orbit coupling a gap in r²SCAN+rVV10 is usually too narrow, unless the bands are inverted, so it needn't be nearer the real one than the gap without."], "caution": "Some of these results are doubtful; see the notes after them.", "values": {"refractive_index_at_589_nm": null, "onset_of_direct_absorption_at_1_per_μm_eV": null}, "structure": {"cell": {"a": 7.578, "b": 13.108, "c": 8.186, "beta": 107.91}, "sites": [["Tl", "2a", 0, 0, 0], ["Tl", "4g", 0, 0.3256, 0], ["Sb", "4h", 0, 0.1661, 0.5], ["As", "2d", 0, 0.5, 0.5], ["Te", "4i", 0.2547, 0, 0.7189], ["Te", "8j", 0.2299, 0.3407, 0.7128]], "relaxed_in": "r²SCAN+rVV10", "starting_structure": "a calculated one from the Alexandria database"}, "ground_state": {"method": "r²SCAN+rVV10", "program": "dft", "energy_above_hull_meV_per_atom": 9, "magnetic_order": "none"}, "notes_on_the_results": {"notes": ["Since the unshifted direct gap with the coupling is so narrow, none of the figures in these notes is given as a value.", "Every transition is moved up by 0.11 eV, which without the coupling would make the least direct gap 0.41 eV, as in HSE06. The coupling narrows r²SCAN's least direct gap by 0.23 eV, to 0.07 eV, which the shift makes 0.18 eV. It narrows r²SCAN's band gap by 0.23 eV, and the same change turns the 0.41 eV in HSE06 into 0.18 eV.", "Averaged over polarisations, absorption reaches 1 per μm (10⁴ cm⁻¹) at 0.18 eV, which is at the band gap of 0.18 eV, and 10 per μm at 0.98 eV. At 589 nm (2.10 eV) it is 130 per μm.", "Up to 7 eV, the mean ε₂, smoothed by 0.1 eV, has a peak of 68 at 1.9 eV.", "With the ions held, the mean permittivity is 67.82 in the static limit, for a long-wave index of 8.24 and a birefringence of 0.627. At 589 nm the mean refractive index is 4.76 (4.65 at 34° from c, 4.82 along b and 4.80 at 16° from a), with a birefringence of 0.162. That photon's energy lies above the direct gap, so the index there is the real part of a complex one, and can change fast with the wavelength. The mean index doesn't rise from 656 nm to 486, where it is 6.70 and 2.66, so it has no Abbe number.", "Sunlight (AM1.5G) offers 69.0 mA/cm² above the band gap of 0.18 eV, of which a film 500 nm thick on a mirror, with no reflection at its front, absorbs 66.5. With only the radiative loss of a perfect absorber with that gap, the film's efficiency would be 0.9%.", "Without the coupling, by the same functional and shift, absorption would reach 1 per μm at 0.80 eV, which is 0.39 eV above its band gap of 0.41 eV; at 589 nm the absorption would be 128 per μm and the index 5.95; the film's efficiency would be 8.3%.", "The shift exceeds the unshifted direct gap with the coupling, so the strength of the absorption near the edge is uncertain. With the coupling the unshifted direct gap is under 0.15 eV. In this sum one k-point at so narrow a gap stands for its whole cell of the mesh, or is missed, so the absorption near the edge and the permittivity can be out several times over."], "on_the_method": {"known_error": "Our tests don't cover a spectrum that fails its checks."}}, "run_times": {"this_property": ["r²SCAN single point, 2 runs (12 atoms): 9 s (3×3×3 k-mesh) and 24 s (96 k-points) on 4 vCPUs (Intel Xeon).", "r²SCAN single point with band energies, 2 runs (12 atoms, 63 k-points): 9 s (bands at 94 k-points) and 11 s (bands at 45 k-points) on 16 vCPUs.", "r²SCAN single point with band energies (12 atoms, 63 k-points, bands at 5 k-points): 21 s on 4 vCPUs (Intel Xeon).", "HSE06 single point with band energies, 2 runs (12 atoms, 36 k-points, bands at 5 k-points): 19 to 31 s each on 16 vCPUs.", "r²SCAN+SOC single point with band energies (12 atoms, 36 k-points, with a search for the band edges over many further k-points): 30 s on 16 vCPUs (Intel Xeon).", "r²SCAN+SOC ground state and band symmetries (12 atoms, 4×4×4 k-mesh): 62 s on 16 vCPUs (AMD EPYC).", "r²SCAN+SOC single point with independent-particle optics (12 atoms, 84 k-points, 672-point k-mesh for the optics, 316 bands): 11 min on 16 vCPUs (Intel Xeon).", "r²SCAN single point with independent-particle optics (12 atoms, 84 k-points, 672-point k-mesh for the optics, 158 bands): 62 s on 16 vCPUs (Intel Xeon).", "r²SCAN single point with independent-particle optics (12 atoms, 100 k-points, 158 bands, k·p interpolation between the k-points): 3.2 min on 4 vCPUs (Intel Xeon).", "Together these used 4.3 vCPU-hours."]}}